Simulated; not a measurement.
{"formula": "BaPtRhO6", "space_group": "P312", "property": "relaxed structure and formation energy", "method": {"name": "r²SCAN", "program": "our DFT code", "known_error": "On oxides and halides in our tests, it missed measured formation enthalpies by 0.07 eV per atom and volumes by 1% on average. Its competing phases and elements may have used one too. Put on one zero, their energies agreed within 0.13 meV per atom in nine of ten, but about one magnetic run in fifty ended in another state."}, "notes": ["A learned potential took the relaxation's first steps, and DFT finished it. No distortion of lower symmetry was looked for, except any that an order of spins or orbitals brings, so the crystal may be unstable against one.", "The values with spin–orbit coupling rest on a further run, with no atom moved and the spins started along c. All the others leave it out. In our tests on six compounds, our DFT code and VASP differed by 0.01 eV per atom on average in the coupling's effect on the formation energy.", "The hull is built from a list of measured and predicted phases of these elements, in the same method. Most of those were relaxed by a learned potential and then loosely by DFT, which in a few left the potential's cell as it was.", "In our tests the cohesive energies of 22 transition metals missed by 0.4 eV per atom on average, and a compound carries its elements' errors in proportion.", "The formation energy is relative to bcc Ba, fcc Pt, fcc Rh and O₂ molecules.", "Our list of phases has no other structure of this formula, so none was compared.", "Its gap is called direct or indirect in the zone of the magnetic cell, which is twice as large as the crystal's primitive cell and folds its bands.", "Its two gaps alone don't show whether spin–orbit coupling has inverted the bands.", "The magnetic orders were compared without spin–orbit coupling, which is strong on Rh, and can change which is lowest.", "r²SCAN can choose the wrong magnetic order, or give one to a crystal that really has none."], "caution": "Some of these results are doubtful; see the notes after them.", "structure": {"cell": {"a": 5.234, "c": 5.748}, "sites": [["Ba", "1a", 0, 0, 0], ["Pt", "1d", "1/3", "2/3", 0.5], ["Rh", "1f", "2/3", "1/3", 0.5], ["O", "6l", 0.3768, 0.004, 0.3139]], "relaxed_in": "r²SCAN", "before_relaxation": {"source": "a calculated one from the Alexandria database", "space_group": "P312", "cell": {"a": 5.346, "c": 5.688}, "sites": [["Ba", "1a", 0, 0, 0], ["Pt", "1d", "1/3", "2/3", 0.5], ["Rh", "1f", "2/3", "1/3", 0.5], ["O", "6l", 0.3878, 0.0019, 0.3067]]}}, "values": {"formation_energy_eV_per_atom": -1.234, "energy_above_hull_meV_per_atom": 53, "cohesive_energy_eV_per_atom": 4.59, "band_gap_eV": 0.05, "gap_is_direct": false, "least_direct_gap_eV": 0.15, "density_g_per_cm3": 6.47, "volume_Å3_per_atom": 15.15, "magnetic_order": "antiferromagnetic", "kind_of_order_is_decided_in_this_method": false, "net_moment_μB_per_formula_unit": 0.0, "formation_energy_with_spin_orbit_eV_per_atom": -1.251, "band_gap_with_spin_orbit_eV": 0.07, "dimensions_of_bonding": 3, "is_polar": false, "nearest_neighbours_Å": {"Rh–O": 1.95, "Pt–O": 1.98, "Ba–O": 2.67}, "neighbours": {"Ba": "6 O at 2.67 Å [BaO₆ octahedron, angles 79 to 101°]", "Pt": "6 O at 1.98 Å [PtO₆ octahedron, angles 79 to 95°]", "Rh": "6 O at 1.95 Å [RhO₆ octahedron, angles 80 to 95°]", "O": "1 Rh at 1.95 Å, 1 Pt at 1.98 Å (Rh–O–Pt 101°) and 1 Ba at 2.67 Å"}, "shortest_distances_of_other_pairs_Å": {"Pt–Rh": 3.02}, "lowest_mixture_of_other_formulas": [{"formula": "BaPtO3", "space_group": "P6_3cm", "share_of_atoms": 0.556, "formation_energy_eV_per_atom": -1.738, "structure_is_by_analogy": true}, {"formula": "RhO2", "space_group": "P4_2/mnm", "share_of_atoms": 0.333, "formation_energy_eV_per_atom": -0.956, "structure_is_from": "the Materials Project"}, {"formula": "O2", "space_group": "C2/m", "share_of_atoms": 0.111, "formation_energy_eV_per_atom": -0.028, "structure_is_from": "the Materials Project"}], "energy_above_that_mixture_meV_per_atom": 53}, "notes_on_the_results": {"notes": ["Through its 6 O, Ba shares corners with 6 Pt and 6 Rh. Through its 6 O, Pt shares edges with 3 Rh, and corners with 6 Ba. Through its 6 O, Rh shares edges with 3 Pt, and corners with 6 Ba.", "The magnetic order is undecided, since the lowest states are too close to rank with confidence.", "The Rh ions lie on a symmetry axis and, by a rough count from the net moment, may have their d level partly filled, and no run started from a Jahn–Teller distortion that alternates from ion to ion. So r²SCAN could have missed a gap that needs such a distortion, or an order of the orbitals or charges.", "Without a U, the gap in r²SCAN of a compound with moments on an open d shell can be several times too narrow."]}, "run_times": {"relaxation_and_ground_state": ["The learned potential PET-MAD, first guess at the structure, which DFT may not use (9 atoms): 16 s on 4 vCPUs (AMD EPYC).", "Our DFT code, r²SCAN single point, 7 runs (9 atoms): from 11 s (294 k-points, light settings) to 24 s (10×10×10 k-mesh) on 4 vCPUs (AMD EPYC), summing to 2.0 min.", "Our DFT code, r²SCAN single point, 10 runs (spin-polarised): from 6 s (18 atoms, 147 k-points, light settings) to 38 s (36 atoms, 72 k-points, light settings) on 16 vCPUs (AMD EPYC), summing to 2.9 min.", "Our DFT code, r²SCAN relaxation, 2 runs (9 atoms, 7×7×7 k-mesh, 6 steps): 10 s and 19 s (spin-polarised) on 16 vCPUs (AMD EPYC).", "Our DFT code, r²SCAN single point with band energies, 4 runs (18 atoms, spin-polarised): from 13 s (147 k-points, bands at 11 k-points) to 67 s (500 k-points, bands at 128 k-points) on 16 vCPUs (AMD EPYC), summing to 2.4 min.", "Our DFT code, r²SCAN+SOC single point with band energies, 2 runs (18 atoms, 147 k-points): 92 s (bands at 11 k-points) and 3.8 min (with a search for the band edges over many further k-points) on 16 vCPUs (AMD EPYC).", "Together these used 3.1 vCPU-hours."]}}